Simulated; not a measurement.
{"material": "amorphous Si₄₂N₃₂H₂₆ at 2.024 g/cm³", "family": "covalent amorphous films", "design": {"base": "Si", "second": "H", "second_percent": 26, "third": "N", "third_percent": 32, "fourth": null, "fourth_percent": 0, "packing": 79}, "nominal_atomic_percent": {"H": 26.0, "N": 32.0, "Si": 42.0}, "method": "One cell of this glass, which learned potentials quenched from the melt and DFT then relaxed. One cell's values scatter about the glass's. Springs hindered gas molecules from forming while it was hot, and where there is Si they also hinder any O from bonding to C or H. The density is an input. So fast a quench leaves far more dangling bonds than a real film has, and the composition may really crystallise or unmix. VASP then calculated the cells in r²SCAN+rVV10 at one k-point, without spin. A cell counts as relaxed if no force is over 0.15 eV/Å. A learned potential proposes how the ions follow a strain or a field, and directions in which it slides are pinned. That can leave one cell's modulus a fifth too high. The moduli are Voigt's averages, an upper bound. Neighbours are counted within 0.4 Å of the sum of their covalent radii but not across four-membered rings, and their means are over the atoms other than hydrogen. The mean bond length averages each kind of bond's median, and leaves out bonds to hydrogen. The formation energy is from the elements' crystals and molecules, whose runs had their own cutoff and k-meshes, with no correction. The electrons' responses are plain r²SCAN's. The spectrum is of independent electrons on a finer mesh, with the empty bands raised by HSE06's shift. The index is at 633 nm, from ε∞ in a finite field, with that spectrum's dispersion. A defect's absorption can pull a cell's index below √ε∞.", "check_against_measurements": {"summary": "Against measurements on deposited films, at their measured densities, this method's mean error, and its root-mean-square error in a change, were: Young's modulus 15% high and 31% (9 cases, and 4 with no value); index 31% high and 76% (10 cases, and 7 with no value); dielectric constant κ 4% low and 23% (13 cases, and 1 with no value). Over amorphous materials of all sorts, they were 1% high and 2% for 50 bond lengths, and 1% high and 13% for 53 coordination numbers. The index did no better than predicting no change. No formation energy or thermal conductivity was compared.", "properties": {"Young's modulus": {"bar": "missed, with an error in a change of 31%, against a bar of 22% and 143% for predicting no change", "least_change_taken_as_resolved": "37%"}, "dielectric constant κ": {"bar": "missed, with an error in a change of 23%, against a bar of 15% and 40% for predicting no change", "least_change_taken_as_resolved": "27%"}, "mean bond length": {"bar": "missed, with an error in a change of 2.7% among films, against a bar of 2% and 22% for predicting no change", "least_change_taken_as_resolved": "4%"}, "mean coordination number": {"bar": "missed, with an error in a change of 13% (15% among films), against a bar of 10% and 69% for predicting no change", "least_change_taken_as_resolved": "17%"}}, "failed": {"refractive index": "an error in a change of 76%, against a bar of 3.5% and 18% for predicting no change"}}, "atoms_in_the_cell": {"H": 32, "N": 38, "Si": 51}, "density_g_per_cm3": 2.024, "youngs_modulus_gpa": 78.465, "mean_coordination": 3.483, "mean_bond_length_angstrom": 1.872, "formation_energy_ev_per_atom": -0.498, "pressure_gpa": -1.665, "bulk_modulus_gpa": 48.017, "shear_modulus_gpa": 31.958, "failures": [], "structure_from_the_learned_potential": {"cubic_cell_side_angstrom": 11.789, "positions_angstrom": {"H": [[5.846, 11.398, 3.353], [1.733, 2.662, 2.86], [1.926, 1.327, 0.853], [5.425, 5.851, 8.142], [7.285, 8.655, 9.324], [3.151, 10.502, 0.838], [1.394, 5.837, 11.192], [5.44, 8.819, 11.36], [4.143, 4.558, 11.739], [5.45, 8.481, 4.86], [4.606, 6.632, 10.824], [5.264, 9.505, 2.514], [7.668, 9.116, 3.124], [8.038, 6.423, 7.969], [0.245, 0.192, 3.146], [2.872, 11.681, 6.478], [8.018, 1.052, 7.96], [4.413, 6.23, 4.862], [7.388, 11.023, 9.767], [0.071, 7.386, 6.661], [4.815, 8.251, 9.07], [0.574, 4.843, 2.234], [8.32, 5.318, 2.424], [3.587, 2.704, 10.27], [2.996, 0.226, 8.882], [3.449, 0.037, 3.162], [4.113, 0.149, 11.225], [3.479, 3.679, 7.966], [4.775, 3.654, 2.606], [1.997, 3.704, 0.676], [3.478, 1.907, 5.526], [4.361, 10.606, 4.713]], "N": [[8.66, 4.547, 9.631], [1.229, 7.279, 8.984], [7.646, 3.854, 0.338], [7.198, 2.524, 2.739], [3.175, 8.062, 1.724], [11.409, 7.184, 2.335], [5.858, 3.967, 9.836], [2.439, 9.613, 7.985], [2.631, 7.045, 6.548], [11.251, 5.206, 9.572], [2.726, 4.347, 5.296], [11.231, 2.643, 8.32], [9.735, 3.195, 2.082], [7.13, 4.094, 7.26], [0.589, 0.087, 7.796], [0.817, 9.357, 0.887], [10.454, 10.039, 2.548], [5.452, 2.285, 0.271], [0.797, 2.434, 5.913], [9.944, 5.397, 0.369], [10.501, 2.937, 11.11], [1.907, 6.493, 3.851], [11.212, 7.548, 11.206], [1.18, 9.148, 3.618], [10.693, 0.365, 9.992], [10.061, 10.03, 11.579], [9.902, 4.76, 7.053], [10.529, 0.708, 1.055], [9.68, 0.995, 3.773], [8.699, 3.468, 4.853], [0.892, 4.946, 7.244], [5.629, 3.244, 5.031], [9.031, 7.955, 1.299], [7.97, 10.738, 1.476], [4.349, 3.523, 7.462], [2.878, 8.698, 10.757], [0.568, 9.905, 9.944], [11.497, 4.934, 4.668]], "Si": [[9.818, 4.837, 5.274], [4.491, 8.074, 10.5], [1.171, 6.647, 7.373], [2.504, 8.023, 3.333], [7.34, 4.134, 10.53], [7.511, 0.085, 0.334], [1.833, 8.868, 9.396], [11.292, 4.391, 8.034], [10.406, 6.991, 0.868], [0.017, 8.957, 2.379], [4.648, 3.378, 11.03], [10.363, 10.119, 5.569], [0.429, 6.473, 10.275], [5.57, 2.67, 3.383], [5.165, 0.536, 0.408], [2.793, 8.791, 6.483], [8.892, 4.495, 1.378], [8.845, 2.474, 3.408], [8.446, 5.015, 7.904], [1.375, 2.588, 1.427], [9.219, 9.681, 1.299], [11.547, 9.257, 11.31], [5.648, 4.394, 8.112], [2.988, 6.033, 5.13], [8.565, 8.724, 5.926], [11.413, 10.937, 8.916], [10.645, 0.004, 2.657], [2.26, 11.357, 7.778], [9.78, 9.693, 7.844], [7.036, 2.313, 1.012], [7.207, 3.084, 5.816], [7.751, 0.809, 6.499], [11.678, 1.498, 6.893], [10.874, 1.984, 9.782], [6.87, 10.338, 6.594], [10.859, 2.387, 1.017], [1.032, 4.04, 5.702], [7.963, 7.733, 2.68], [2.524, 9.192, 0.608], [10.115, 4.596, 10.652], [6.201, 6.304, 3.063], [8.331, 6.705, 4.732], [7.656, 9.969, 8.729], [0.829, 9.477, 5.247], [0.382, 5.867, 3.278], [9.869, 0.598, 5.519], [4.021, 3.245, 5.781], [9.763, 11.712, 11.45], [4.672, 8.176, 2.781], [4.844, 9.586, 5.657], [4.811, 0.491, 2.775]]}}, "structure_relaxed_by_dft": {"cubic_cell_side_angstrom": 11.789, "positions_angstrom": {"H": [[5.846, 11.42, 3.349], [1.741, 2.638, 2.867], [1.957, 1.338, 0.833], [5.347, 5.789, 8.07], [7.241, 8.636, 9.317], [3.129, 10.546, 0.785], [1.44, 5.856, 11.134], [5.405, 8.901, 11.354], [4.203, 4.595, 0.013], [5.454, 8.444, 4.776], [4.641, 6.662, 10.909], [5.267, 9.566, 2.564], [7.714, 9.087, 3.208], [8.0, 6.413, 7.98], [0.26, 0.182, 3.121], [2.795, 11.693, 6.428], [8.051, 1.008, 7.95], [4.467, 6.236, 4.864], [7.254, 11.031, 9.645], [0.203, 7.56, 6.514], [4.781, 8.233, 9.09], [0.596, 4.858, 2.219], [8.37, 5.355, 2.45], [3.544, 2.782, 10.301], [3.052, 0.288, 8.819], [3.436, 0.047, 3.174], [4.1, 0.156, 11.221], [3.534, 3.344, 8.048], [4.768, 3.68, 2.621], [1.988, 3.729, 0.699], [3.424, 1.881, 5.479], [4.381, 10.67, 4.766]], "N": [[8.668, 4.518, 9.621], [1.192, 7.33, 8.95], [7.662, 3.85, 0.335], [7.192, 2.537, 2.725], [3.181, 8.151, 1.782], [11.411, 7.179, 2.335], [5.848, 3.964, 9.836], [2.453, 9.648, 7.988], [2.693, 7.061, 6.57], [11.245, 5.223, 9.567], [2.745, 4.36, 5.33], [11.232, 2.663, 8.324], [9.737, 3.198, 2.072], [7.125, 4.044, 7.271], [0.573, 0.107, 7.825], [0.804, 9.365, 0.919], [10.435, 10.04, 2.536], [5.479, 2.27, 0.236], [0.804, 2.467, 5.961], [9.94, 5.406, 0.357], [10.532, 2.949, 11.117], [1.908, 6.494, 3.878], [11.232, 7.561, 11.208], [1.134, 9.115, 3.674], [10.638, 0.367, 9.984], [10.052, 10.031, 11.585], [9.884, 4.754, 7.045], [10.512, 0.713, 1.045], [9.695, 1.005, 3.76], [8.693, 3.444, 4.854], [0.847, 5.022, 7.209], [5.622, 3.195, 5.031], [9.027, 7.943, 1.303], [7.935, 10.695, 1.474], [4.373, 3.376, 7.471], [2.846, 8.679, 10.776], [0.582, 9.946, 9.968], [11.49, 4.929, 4.657]], "Si": [[9.798, 4.836, 5.264], [4.468, 8.087, 10.533], [1.201, 6.697, 7.347], [2.501, 8.034, 3.375], [7.34, 4.124, 10.525], [7.504, 0.07, 0.366], [1.835, 8.905, 9.4], [11.278, 4.416, 8.027], [10.411, 6.99, 0.864], [11.78, 8.953, 2.403], [4.654, 3.404, 11.058], [10.363, 10.167, 5.694], [0.431, 6.494, 10.253], [5.558, 2.665, 3.361], [5.17, 0.523, 0.397], [2.867, 8.81, 6.492], [8.892, 4.511, 1.385], [8.834, 2.475, 3.389], [8.428, 5.004, 7.901], [1.384, 2.585, 1.428], [9.204, 9.669, 1.301], [11.55, 9.277, 11.326], [5.624, 4.335, 8.107], [3.034, 6.044, 5.135], [8.645, 8.674, 5.813], [11.384, 10.932, 8.927], [10.649, 11.782, 2.648], [2.249, 11.396, 7.773], [9.783, 9.586, 7.927], [7.064, 2.307, 0.988], [7.201, 3.041, 5.821], [7.777, 0.771, 6.487], [11.657, 1.518, 6.909], [10.861, 1.986, 9.781], [6.946, 10.282, 6.532], [10.864, 2.39, 1.018], [1.036, 4.063, 5.692], [7.972, 7.705, 2.698], [2.506, 9.22, 0.625], [10.114, 4.596, 10.648], [6.155, 6.307, 2.994], [8.266, 6.633, 4.723], [7.629, 9.936, 8.702], [0.798, 9.376, 5.315], [0.388, 5.866, 3.281], [9.889, 0.618, 5.499], [4.004, 3.196, 5.783], [9.738, 11.708, 11.457], [4.686, 8.226, 2.83], [4.908, 9.579, 5.605], [4.795, 0.493, 2.756]]}}, "run_times": ["melt and quenches on learned NEPs in LAMMPS, and an anneal on PET-MAD-S 1.6, 6 runs (121 to 124 atoms): 3,113 to 4,303 s each on 4 vCPUs (Intel Xeon).", "r²SCAN+rVV10 relaxation in VASP, 6 runs (121 to 124 atoms): 606 to 2,524 s each on 16 vCPUs (AMD EPYC, Intel Xeon).", "r²SCAN response to a field in VASP, 3 runs (121 to 124 atoms): 1,373 to 1,638 s each on 16 vCPUs (AMD EPYC).", "r²SCAN response to a field in VASP (again, by damped steps, as the Born charges had missed their sum rule), 2 runs (124 atoms): 2,846 to 5,059 s each on 16 vCPUs (AMD EPYC).", "r²SCAN+rVV10 force constants in VASP, 3 runs (121 to 124 atoms): 572 to 1,311 s each on 16 vCPUs (AMD EPYC).", "r²SCAN+rVV10 elastic constants in VASP, 6 runs (121 to 124 atoms): 1,119 to 1,724 s each on 16 vCPUs (AMD EPYC, Intel Xeon).", "HSE06 levels in VASP, 4 runs (121 to 124 atoms): 99 to 614 s each on 16 vCPUs (AMD EPYC).", "r²SCAN optical spectrum in VASP, 4 runs (121 to 124 atoms): 357 to 937 s each on 16 vCPUs (AMD EPYC, Intel Xeon).", "r²SCAN response to a field in VASP, with no result: 61 s on 16 vCPUs (Intel Xeon)."]}